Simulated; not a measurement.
{"formula": "In2TaBr6", "space_group": "P-1", "property": "magnetic ground state among collinear orders", "method": {"name": "r²SCAN+rVV10", "program": "dft", "known_error": "On insulators without a U in our tests, it told rightly whether a magnet has a net moment or is an antiferromagnet in 124 of 135, missed measured ordered moments by 0.4 μB on average, and gave an order to 9 of 22 that really have none. Its competing phases and elements may have used any of our builds. Put on one zero, their energies agreed within 0.13 meV per atom in nine of ten, but about one magnetic run in fifty ended in another state."}, "notes": ["The moments are spins alone, and a site's is that within a sphere whose radius is about 0.4 of its atom's shortest bond. That holds only a third to three quarters of a 4d or 5d ion's spin.", "The values with spin–orbit coupling rest on a further run, with no atom moved and the spins started along c. All the others leave it out.", "Without a U, the gap in r²SCAN+rVV10 of a compound with moments on an open d shell can be several times too narrow.", "The magnetic orders were compared without spin–orbit coupling, which is strong on Ta, and can change which is lowest."], "caution": "Some of these results are doubtful; see the notes after them.", "structure": {"cell": {"a": 5.994, "b": 7.278, "c": 7.311, "alpha": 61.08, "beta": 89.55, "gamma": 89.37}, "sites": [["In", "2i", 0.1652, 0.342, 0.337], ["Ta", "1a", 0, 0, 0], ["Br", "2i", 0.2341, 0.3353, 0.8766], ["Br", "2i", 0.2379, 0.7943, 0.333], ["Br", "2i", 0.2462, 0.8755, 0.7982]], "relaxed_in": "r²SCAN+rVV10", "starting_structure": "a calculated one from the Alexandria database"}, "values": {"magnetic_order": "antiferromagnetic", "kind_of_order_is_decided_in_this_method": true, "net_moment_μB_per_formula_unit": 0.0, "site_moments_μB": {"Ta": [0.58, -0.58]}, "with_spin_orbit": {"sizes_of_spin_moments_μB": {"Ta": 0.56}}, "without_it_on_the_same_k_points": {"sizes_of_spin_moments_μB": {"Ta": 0.58}}, "list_of_orders_from_another_structure_or_filling": [{"order": "the ground state's order (spins opposed in all of the Ta–Ta pairs at 6.02 Å and 2/3 at 7.35 Å)", "energy_meV_per_magnetic_atom": -7.7}, {"order": "spins opposed in all of the Ta–Ta pairs at 6.02 Å and none at 7.35 Å", "energy_meV_per_magnetic_atom": -5.8}, {"order": "spins opposed in none of the Ta–Ta pairs at 6.02 Å and 2/3 at 7.35 Å", "energy_meV_per_magnetic_atom": -1.8}, {"order": "parallel spins", "energy_meV_per_magnetic_atom": 0}]}, "ground_state": {"method": "r²SCAN+rVV10", "program": "dft", "energy_above_hull_meV_per_atom": 67}, "notes_on_the_results": {"notes": ["By their coarse meshes of k-points, the list's energies can be several meV off.", "The runs in the list of orders had another structure, spin state or filling of the orbitals than the ground state, so their energies don't measure the coupling of its spins.", "The crystal's relaxation began in space group C2/m with 9 atoms in the primitive cell, and didn't keep that symmetry.", "Spins are opposed in all of the Ta–Ta pairs at 5.99 Å and in none at 7.28 Å. The spins form alternating (101) layers, 4.4 Å apart. With its spins parallel, the net moment is 1.00 μB per formula unit, which counts the spin outside the spheres too.", "This is the lowest state found from nine collinear starts. The list's distances and energies, per Ta, are from rougher runs with fewer k-points, on the structure to which parallel spins first relaxed. With the two compared states relaxed and with the full k-points, this state lies 2.1 meV per Ta below parallel spins. The list leaves out the state without moments, which lies at +233.", "Parallel spins gain 27 meV per Ta by a distortion that changes the crystal's symmetry, to which an opposed order led, and the comparison allows for that."]}}